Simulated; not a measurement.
{"conductor": "RuAl (CsCl type)", "boundary": "Σ7 (321)[-111] symmetric tilt boundary", "disorientation_deg": 38.2, "guest": "Ti in place of Ru", "series": ["The resistance that guests add to the Σ7 (321)[-111] symmetric tilt boundary of RuAl (CsCl type)", "The resistance that Ti adds to conductors' grain boundaries"], "method": "Landauer transmission at zero bias between two semi-infinite perfect crystals, from plane-wave PAW DFT in our DFT code, in r²SCAN, PBEsol and LAK (the meta-GGA of Lebeda, Aschebrock and Kümmel), all on one structure. The junction's potential comes from a slab of 122 atoms, with about 15 Å or more of each crystal, k-points that span 38 Å or more, a Gaussian smearing of 0.1 eV and no search for lower electronic states. Each crystal's potential comes from a bulk run of its own. The plane waves fade out smoothly around 450 eV in r²SCAN, 360 eV in PBEsol and 570 eV in LAK. The conductance per area, G, is averaged over the electrons' energies at 300 K, with the atoms at rest, and is summed over 490 inequivalent k-points in r²SCAN, which the program refined. With G₁ and G₂ the perfect crystals' ballistic conductances, the specific resistance is 1/G − (1/G₁ + 1/G₂)/2, a formula that takes the arriving electrons' directions to be randomised. 1 fΩ m² is 10⁻¹⁵ Ω m². Those sizes and methods are of the cell with 3.0 guests per nm². The clean boundary has the same cutoffs, in its own repeat.", "structure_found_by": "The clean boundary is flat, ordered and at 0 K. 764 trials on interatomic potentials, ranked by the learned potential PET-MAD, proposed its forms, at the crystal's own composition. r²SCAN relaxed the best in a periodic bicrystal, whose boundaries are about 12 Å apart, and this is the lowest that ended soundly, or the simplest that ties with it. It was then set between two perfect crystals at r²SCAN's lattice, which were held at the offset of that bicrystal's grains, and r²SCAN relaxed the 19 Å between them again, in a slab with about 7 Å or more of each. At 1.0 guests per nm², a learned potential proposed the guest's sites, r²SCAN relaxed 8 of them, and the lowest sound one was taken. Each denser cell starts from that site in a smaller repeat, with no new search, so it needn't be the lowest form at its coverage, and whether it would form wasn't calculated. Every cell was relaxed as a bicrystal with guests at one of its two boundaries, whose grains could part and slide, and then between perfect crystals as the clean one was. The guests are an ordered array, and not a random one. The dilute guest had no moment over 0.1 μB, so no cell has spin.", "tests": "On 15 ordered grain boundaries in 11 conductors, 25 Å of each crystal in the slab changed the resistance by at most 0.5%. Relaxing a region about 10 Å thicker around each of those boundaries changed its resistance by at most 2%. As a second code, SIESTA with TBtrans repeated 200 of our smaller ordered boundaries in PBEsol, on the same structures and by the same formula. Of those, 95 had a guest, and 183 were drawn at random. It gave no result on 2 more. Our DFT code's whole resistance differed from SIESTA's by a median 1.3%, and by at most 20%. In seven null tests, in which the guest was the host's own atom in a shaken supercell, the resistance came within 1.5% of the clean boundary's, and our margin for a real change is twice that. Without the refined run, what the guests add in the main method moved by a median 0.2% of the clean boundary's resistance, and by at most 3%, in 51 cells of 19 cases. A null test at copper's coherent twin was then 3.6% off, so without that run the margin is 7% at a boundary that reflects under a tenth.", "lab_check": "We found no usable measurement of what a known amount of an impurity adds to a boundary's resistance. On elemental metals' clean boundaries this method missed its lab check, as in earlier studies, since real polycrystals resisted up to several times as much.", "the_dilute_site": {"about": "In r²SCAN, PBEsol and RPBE, on r²SCAN's structures, scaled to each method's lattice, at a fixed length and at 0 K. A negative energy favours the boundary over the guest's lowest such site in the bulk. In 20 tests, twice the area moved such an energy by about 0.04 eV on average (3 to 6% of the mean size), and by 0.2 eV at most. The lab check above isn't of these energies.", "sort": "in place of Ru", "distance_from_the_boundary's_plane_A": 1.19}, "by_coverage": [{"guests_per_nm2": 1.0, "guests'_spacing_along_their_rows_and_between_those_A": [9.4, 10.6], "doubts": ["Some of these results are doubtful; see the notes after them."], "results": {"r²SCAN": {"specific_resistance_fOhm_m2": 1.11, "conductance_per_fOhm_m2": 0.5441, "perfect_crystal's_ballistic_conductance_per_fOhm_m2": 1.37, "percent_of_channels_reflected": 60.2, "program's_estimate_of_the_k_sum's_error_in_the_conductance_percent": 0.8}, "PBEsol": {"specific_resistance_fOhm_m2": 1.07, "conductance_per_fOhm_m2": 0.5535, "perfect_crystal's_ballistic_conductance_per_fOhm_m2": 1.37, "percent_of_channels_reflected": 59.5, "program's_estimate_of_the_k_sum's_error_in_the_conductance_percent": 0.9}, "LAK": {"specific_resistance_fOhm_m2": 1.14, "conductance_per_fOhm_m2": 0.5328, "perfect_crystal's_ballistic_conductance_per_fOhm_m2": 1.36, "percent_of_channels_reflected": 60.9, "program's_estimate_of_the_k_sum's_error_in_the_conductance_percent": 0.8}}, "clean_boundary's_specific_resistance_fOhm_m2": {"r²SCAN": 1.12, "PBEsol": 1.07, "LAK": 1.18}, "added_resistance_fOhm_m2": {"r²SCAN": -0.01, "PBEsol": 0.01, "LAK": -0.04}, "added_as_percent_of_the_clean": {"r²SCAN": -1, "PBEsol": 1, "LAK": -3}, "agreement": "The change is within our margin of 3% in some of the methods.", "in_r²SCAN": {"guest's_neighbours_within_1.25_times_its_shortest_bonds_A": {"Ru": [2.42, 2.64, 2.66, 2.84, 2.98], "Al": [2.67, 2.68, 2.68, 2.79, 2.86, 2.95, 2.96]}, "widening_over_the_clean_boundary_A": 0.01, "grains'_slide_from_the_start_A": 0.1, "largest_change_in_a_distance_under_3.5_A_from_the_start_A": 0.11, "guest's_Bader_charge_e": 1.27}, "notes_on_the_results": {"doubts": ["In r²SCAN and PBEsol and LAK this cell or the clean one lacks the second, refined self-consistent run, so their difference is less sure."]}}, {"guests_per_nm2": 3.0, "guests'_spacing_along_their_rows_and_between_those_A": [5.2, 6.5], "doubts": ["Some of these results are doubtful; see the notes after them."], "results": {"r²SCAN": {"specific_resistance_fOhm_m2": 1.48, "conductance_per_fOhm_m2": 0.453, "perfect_crystal's_ballistic_conductance_per_fOhm_m2": 1.37, "percent_of_channels_reflected": 66.9, "program's_estimate_of_the_k_sum's_error_in_the_conductance_percent": 0.8}, "PBEsol": {"specific_resistance_fOhm_m2": 1.42, "conductance_per_fOhm_m2": 0.4641, "perfect_crystal's_ballistic_conductance_per_fOhm_m2": 1.37, "percent_of_channels_reflected": 66.1, "program's_estimate_of_the_k_sum's_error_in_the_conductance_percent": 0.8}, "LAK": {"specific_resistance_fOhm_m2": 1.55, "conductance_per_fOhm_m2": 0.4381, "perfect_crystal's_ballistic_conductance_per_fOhm_m2": 1.36, "percent_of_channels_reflected": 67.9, "program's_estimate_of_the_k_sum's_error_in_the_conductance_percent": 0.8}}, "clean_boundary's_specific_resistance_fOhm_m2": {"r²SCAN": 1.12, "PBEsol": 1.07, "LAK": 1.18}, "added_resistance_fOhm_m2": {"r²SCAN": 0.36, "PBEsol": 0.36, "LAK": 0.37}, "added_as_percent_of_the_clean": {"r²SCAN": 32, "PBEsol": 33, "LAK": 31}, "agreement": "All 3 methods with a value have it raise the resistance, by 31% to 33%.", "in_r²SCAN": {"guest's_neighbours_within_1.25_times_its_shortest_bonds_A": {"Ru": [2.36, 2.5, 2.56, 3.02], "Al": [2.63, 2.66, 2.75, 2.81, 2.83]}, "widening_over_the_clean_boundary_A": 0.11, "grains'_slide_from_the_start_A": 0.29, "largest_change_in_a_distance_under_3.5_A_from_the_start_A": 0.74, "guest's_Bader_charge_e": 1.23}, "notes_on_the_results": {"doubts": ["From its start at the searched site the grains slid by 0.3 Å, and neighbours' distances changed by up to 0.7 Å. So the boundary has changed its form, and the added resistance includes that.", "In r²SCAN and PBEsol and LAK this cell or the clean one lacks the second, refined self-consistent run, so their difference is less sure."]}}], "the_boundary": {"about": "In r²SCAN, for the clean boundary in the periodic bicrystal. A bond joins unlike atoms within 3.23 Å. An atom is disturbed if its neighbours lie, as a root mean square, over a tenth of the shortest bond from their places in either grain.", "lattice_constants_A": [2.983, 2.983, 2.983], "energy_J_m2": 1.542, "excess_volume_A3_per_A2": 0.24, "repeat's_area_A2": 33.3, "the_boundary's_plane_is": "no mirror or glide plane", "disturbed_atoms_per_nm2": 36.0, "net_bonds_missing_per_nm2": 9.0, "shortest_distances_A": {"bicrystal": {"Al–Al": 2.7, "Al–Ru": 2.43, "Ru–Ru": 2.59}, "bulk": {"Al–Al": 2.98, "Al–Ru": 2.58, "Ru–Ru": 2.98}}}, "structure_at_3.0_guests_per_nm2": {"guest's_place_among_the_atoms_between_counted_from_0": 19, "repeat_in_the_plane_A": [[5.1668, 0.0, 0.0], [1.7223, 6.4441, 0.0]], "lower_crystal": {"fills_the_heights_below_A": 3.22, "vectors_A": [[-5.1668, 0.0, 0.0], [-1.7223, -6.4441, 0.0], [1.7223, 2.3015, 0.7972]], "atoms_A": [["Ru", 3.52, 5.832, 3.619], ["Al", 4.381, 6.292, 6.011]]}, "atoms_between_A": [["Al", 6.099, 5.83, 3.632], ["Ru", 3.517, 5.83, 3.628], ["Al", 0.933, 1.694, 4.408], ["Ru", 3.517, 1.687, 4.418], ["Al", 2.638, 3.981, 5.216], ["Ru", 5.218, 3.989, 5.214], ["Al", 4.413, 6.312, 6.039], ["Ru", 1.81, 6.304, 6.022], ["Ru", 1.771, 2.125, 6.797], ["Al", 4.367, 2.111, 6.812], ["Al", 6.136, 4.492, 7.534], ["Ru", 3.55, 4.484, 7.599], ["Al", 0.932, 0.262, 8.44], ["Ru", 3.513, 0.255, 8.629], ["Al", 2.808, 2.632, 8.948], ["Ru", 5.396, 2.625, 9.188], ["Al", 4.119, 4.731, 10.016], ["Ru", 1.615, 4.644, 10.099], ["Al", 4.695, 1.002, 10.726], ["Ti", 2.156, 1.58, 11.27], ["Ru", 5.064, 5.858, 11.942], ["Al", 2.521, 5.713, 12.164], ["Ru", 3.314, 3.427, 12.495], ["Al", 5.887, 3.541, 12.676], ["Ru", 1.55, 1.224, 13.524], ["Al", 4.137, 1.199, 13.573], ["Al", 4.152, 5.304, 14.351], ["Ru", 1.557, 5.328, 14.353], ["Ru", 5.023, 3.017, 15.061], ["Al", 2.465, 3.054, 15.097], ["Ru", 3.269, 0.721, 15.922], ["Al", 0.678, 0.722, 15.963], ["Ru", 3.275, 4.867, 16.721], ["Al", 5.851, 4.852, 16.729], ["Al", 4.147, 2.57, 17.489], ["Ru", 1.561, 2.563, 17.503], ["Al", 2.407, 0.263, 18.314], ["Ru", 4.987, 0.262, 18.327], ["Al", 2.413, 4.4, 19.105], ["Ru", 4.996, 4.402, 19.115], ["Al", 0.704, 2.102, 19.9], ["Ru", 3.287, 2.103, 19.904], ["Al", 5.86, 6.241, 20.71], ["Ru", 3.277, 6.24, 20.704], ["Al", 4.143, 3.939, 21.502], ["Ru", 1.562, 3.937, 21.502]], "upper_crystal": {"fills_the_heights_above_A": 21.9, "vectors_A": [[5.1668, 0.0, 0.0], [1.7223, 6.4441, 0.0], [-1.7223, -2.3015, 0.7972]], "atoms_A": [["Ru", 5.004, 0.254, 18.313], ["Al", 4.143, -0.206, 20.705]]}}, "run_times": ["r²SCAN relaxation between two leads, in our DFT code (82 atoms): 14 s on one H200.", "r²SCAN relaxation of a bicrystal and its third vector, in our DFT code, 2 runs (180 atoms): 147 to 252 s each on 32 vCPUs (AMD EPYC, AMD EPYC 9755).", "r²SCAN relaxation between two leads, in our DFT code, 2 runs (82 to 246 atoms): 140 to 446 s each on 32 vCPUs (AMD EPYC, AMD EPYC 9755).", "r²SCAN transmission in our DFT code (366 atoms): 476 s on one H100.", "PBEsol transmission in our DFT code (366 atoms): 382 s on one H100.", "LAK transmission in our DFT code (366 atoms): 589 s on one H100.", "r²SCAN transmission in our DFT code, 2 runs (122 atoms): 1,322 to 2,302 s each on 32 vCPUs (Intel Xeon).", "PBEsol transmission in our DFT code, 2 runs (122 atoms): 525 to 1,121 s each on 32 vCPUs (AMD EPYC, Intel Xeon).", "LAK transmission in our DFT code, 2 runs (122 atoms): 1,034 to 1,176 s each on 32 vCPUs (Intel Xeon).", "r²SCAN relaxation of a bicrystal and its third vector, in our DFT code, 2 runs (60 atoms): 108 to 143 s each on 16 vCPUs (AMD EPYC, AMD EPYC 9755)."]}